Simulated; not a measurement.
{"formula": "Ho2ZrS5", "space_group": "Pnma", "property": "electronic permittivity and Born charges", "method": {"name": "HSE06 perturbation theory, with the ions held, on the structure from r²SCAN", "program": "our DFT code", "known_error": "In our tests of HSE06 on 19 crystals without moments, the electronic permittivity was typically 2% from the measured one, and at worst 35% too low, but no tested crystal had 4f in the core."}, "notes": ["The structure's stability wasn't tested in HSE06.", "The remaining notes are on the crystal's structure and ground state.", "Ho is calculated as trivalent, with its 4f electrons held in the core, so their moment and levels are left out. Its PAW file is pslibrary's, regenerated with an added f projector that was set by agreement with VASP.", "The gap in r²SCAN is typically 20 to 30% too narrow, by our tests."], "caution": "Some of these results are doubtful; see the notes after them.", "values": {"electronic_permittivity": null, "refractive_index": null, "principal_refractive_indices": null, "birefringence": null, "reflectance_below_the_gap": null, "electronic_polarisability_Å3_per_formula_unit": null, "electronic_permittivity_tensor": null, "born_charges_e": null}, "structure": {"cell": {"a": 11.565, "b": 7.702, "c": 7.233}, "sites": [["Ho", "8d", 0.1794, 0.0028, 0.0189], ["Zr", "4c", 0.4943, 0.25, 0.078], ["S", "4c", 0.2086, 0.25, 0.3068], ["S", "4c", 0.3184, 0.25, 0.8291], ["S", "4c", 0.4974, 0.25, 0.4502], ["S", "8d", 0.0962, 0.0369, 0.6596]], "relaxed_in": "r²SCAN", "starting_structure": "a calculated one from the Materials Project"}, "ground_state": {"method": "r²SCAN", "program": "our DFT code", "energy_above_hull_meV_per_atom": 0, "magnetic_order_without_4f_moments": "none"}, "notes_on_the_results": {"notes": ["The numbers that follow are only as calculated, and are too unsure to count as results. The response to a field didn't converge with the k-points of our usual mesh, and a run on a finer one gave no result.", "Electronic permittivity ε∞, with the ions held: 7.43 along a, 7.69 along b and 7.35 along c, with a mean of 7.49. Well below the gap and above the vibrations, the mean gives a refractive index of 2.737, and the birefringence is 0.062.", "Born charges in e, as means over directions: Ho +3.90, Zr +4.67 (principal values +3.82, +4.69 and +5.51), S1 −2.53, S2 −2.56 (principal values −2.86, −2.63 and −2.20), S3 −2.48 (principal values −2.81, −2.48 and −2.14), S4 −2.44 (principal values −2.93, −2.64 and −1.77)."]}, "run_times": {"this_property": ["Our DFT code, HSE06 single point (32 atoms, 8 k-points): 5.3 min on 16 vCPUs (Intel Xeon).", "Our DFT code, HSE06 DFPT permittivity and Born charges with their ground state (32 atoms, 8 k-points): 25 min on 32 vCPUs (Intel Xeon).", "Our DFT code, r²SCAN DFPT permittivity and Born charges with their ground state, 2 runs (32 atoms): 1.7 min (8 k-points) and 10 min (24 k-points, 144-point k-mesh for the field's response in a reduced basis) on 16 vCPUs (Intel Xeon).", "Our DFT code, HSE06 DFPT permittivity and Born charges with their ground state, unfinished (32 atoms, 24 k-points): 10 h on 32 vCPUs (Intel Xeon).", "Together these used 338 vCPU-hours."]}}